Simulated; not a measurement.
{"material": "amorphous Nb₃₅La₃₄Zr₃₁ oxide", "nominal_atomic_percent": {"La": 11.31, "Nb": 11.65, "O": 66.72, "Zr": 10.32}, "how_its_cells_were_made": "The learned potential PET-MAD-S 1.6 cooled 6 melts of about 99 atoms (starting temperature 3800 to 4400 K) at 83 to 98 K/ps, with its pressure corrected to DFT's, to 45% of their starting temperature, and then to 300 K in a few ps. VASP, in r²SCAN+rVV10 without spin, then relaxed each glass's atoms and volume at 0 K. Springs kept the hot anions from pairing. So fast a quench leaves more disorder than a real glass has, and the composition may really crystallise or unmix.", "cell": "Number 3 of 6. One cell's values scatter about the glass's.", "atoms_in_the_cell": {"La": 11, "Nb": 11, "O": 66, "Zr": 11}, "structure": {"method": "A learned potential's quench, last relaxed in r²SCAN+rVV10 by our DFT code.", "cubic_cell_side_angstrom": 11.194, "positions_angstrom": {"La": [[7.96, 1.45, 6.36], [0.35, 7.31, 9.36], [3.12, 6.54, 5.49], [1.25, 4.85, 2.79], [0.55, 10.49, 6.82], [4.22, 0.08, 5.18], [2.37, 1.05, 1.35], [5.47, 0.29, 8.82], [9.45, 2.57, 2.76], [2.32, 8.53, 2.46], [7.86, 7.48, 0.36]], "Nb": [[2.37, 4.09, 10.6], [1.86, 2.38, 4.91], [3.34, 9.12, 7.73], [6.33, 8.5, 3.44], [8.64, 3.91, 8.6], [5.97, 2.6, 2.38], [6.4, 4.87, 4.53], [10.88, 9.89, 1.25], [8.31, 9.26, 6.8], [10.74, 1.55, 10.25], [2.24, 2.02, 8.2]], "O": [[1.99, 4.1, 8.64], [2.29, 3.45, 1.19], [3.52, 7.48, 0.63], [0.66, 8.48, 0.57], [1.73, 0.52, 5.25], [8.07, 7.48, 2.74], [1.13, 10.55, 2.42], [7.6, 10.61, 7.82], [0.94, 5.29, 10.97], [10.34, 3.43, 9.54], [10.45, 5.52, 5.4], [5.57, 1.21, 3.43], [4.89, 9.98, 7.05], [2.79, 0.28, 7.75], [0.62, 7.0, 3.39], [7.26, 9.5, 4.91], [1.88, 4.52, 5.14], [3.16, 6.27, 3.03], [5.32, 4.82, 8.76], [0.34, 1.01, 8.59], [7.17, 7.7, 6.9], [7.4, 3.64, 3.3], [7.51, 1.84, 1.41], [5.7, 6.7, 3.82], [10.19, 9.02, 2.92], [5.04, 5.24, 6.06], [5.64, 1.32, 6.72], [5.06, 4.27, 3.05], [9.76, 6.55, 10.68], [1.93, 2.14, 10.22], [10.75, 2.72, 0.71], [4.0, 4.93, 11.02], [5.77, 7.99, 1.56], [0.93, 2.6, 6.79], [4.64, 9.22, 3.8], [9.18, 9.52, 0.24], [3.07, 2.04, 3.56], [1.48, 6.39, 7.19], [9.03, 0.92, 10.28], [5.16, 2.58, 0.6], [3.97, 9.73, 9.5], [7.98, 5.76, 4.91], [1.5, 9.12, 8.45], [4.04, 7.37, 7.67], [3.37, 2.63, 6.41], [9.34, 3.14, 7.08], [6.09, 7.58, 9.87], [2.56, 9.11, 5.96], [9.52, 10.56, 5.88], [7.71, 5.45, 7.92], [9.58, 0.2, 2.05], [8.15, 4.27, 10.56], [6.68, 3.44, 5.8], [6.35, 5.34, 0.78], [10.25, 5.53, 8.08], [10.02, 5.11, 2.13], [9.41, 8.0, 5.31], [0.38, 0.14, 0.07], [0.38, 2.75, 3.8], [4.18, 2.38, 8.89], [9.64, 8.35, 7.83], [3.64, 10.27, 1.19], [7.3, 10.03, 2.41], [7.03, 2.82, 8.68], [6.32, 10.4, 10.92], [8.53, 1.08, 4.23]], "Zr": [[9.08, 6.42, 6.62], [5.12, 3.34, 7.18], [4.69, 6.12, 1.68], [8.86, 10.36, 3.76], [5.95, 4.0, 10.55], [10.09, 4.69, 0.12], [9.83, 6.92, 3.66], [5.9, 6.66, 8.17], [7.92, 11.15, 0.68], [0.56, 4.7, 6.85], [4.67, 9.07, 0.05]]}}, "density": {"method": "The volume that VASP's r²SCAN+rVV10 gave after the learned potential's quench.", "known_error": "It was 4% from the measured density (root mean square) in 45 oxide glasses and dense films.", "g_per_cm3": 5.46}, "thermal_conductivity": {"method": "Calculated by the harmonic theory of Allen and Feldman, in r²SCAN+rVV10 without spin, by our plane-wave PAW DFT code. That relaxed the cell's atoms again at its volume, to 0.003 eV/Å, and found its force constants by perturbation theory, at 500 eV and Γ. They were interpolated to 4×4×4 wavevectors, with the long-ranged forces of the Born charges. A mode's diffusivity sums its couplings to the others by the heat flux, and we gave that sum's delta function a Gaussian's standard deviation of 1.1 meV, which is four spacings of the lower half of the modes. The modes have Bose–Einstein statistics, and the structure is frozen at every temperature. Anharmonicity, the long free paths of sound waves, any electrons' heat and a film's interfaces are left out.", "known_error": "It usually reads low, and it failed its check on films. For about 55 bulk oxide glasses at room temperature, it gave a median 0.8 of the measured value, and 0.65 to 1.1 for eight in ten. About a quarter of those were measured as diffusivities, which we multiplied by our own heat capacities. For 19 oxide and nitride films the median was 0.8 too, but that range was 0.5 to 1.6, and it predicted the changes between one laboratory's films no better than assuming none. In–Zn and In–Ga–Zn oxides read 0.45 to 0.75, and no oxide of Hf or Zr could be checked. Other temperatures are nearly unchecked, and the cold values can be much lower still, as Si₃N₄'s was at 100 K.", "cautions": ["Some of these results are doubtful; see the notes after them."], "at_300_k_w_per_m_k": 0.765, "along_x_y_and_z_at_300_k_w_per_m_k": [0.75, 0.775, 0.769], "by_temperature_w_per_m_k": {"100 K": 0.393, "150 K": 0.536, "200 K": 0.64, "250 K": 0.713, "300 K": 0.765, "400 K": 0.828, "500 K": 0.863, "600 K": 0.884}, "notes_on_the_results": {"cautions": ["In this cell, some interpolated modes away from Γ are imaginary, and are left out."]}}, "dielectric_response": {"method": "Perturbation theory in r²SCAN+rVV10 by our DFT code, on a shifted 2×2×2 mesh, with the ions' part from the harmonic modes at Γ. One soft mode can dominate that part in a cell.", "known_error": "These weren't themselves checked against measurements. In 356 oxide cells both constants were a median 2% above those of a method in VASP, whose static constant erred by about 25% against measured oxides. That one was 1.6 to 1.8 times too high for five of nine films with much La or Zr, and only 0.4 to 0.6 of the four highest measured constants, those of Nb₂O₅, SrTa₂O₆, LaLuO₃ and a bismuth borate.", "electronic_dielectric_constant": 4.49, "static_dielectric_constant": 26.9, "mean_born_charges_e": {"La": 4.38, "Nb": 5.82, "O": -2.55, "Zr": 5.08}}, "run_times": ["r²SCAN+rVV10 relaxation, perturbation theory with a field and Allen–Feldman sums in our DFT code (99 atoms): 579 s on 16 vCPUs (AMD EPYC)."]}